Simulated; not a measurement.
{"series": "Responses to fields and strains: Fluorite oxides with 2 Al on cation sites, 2 Gd on cation sites and 2 anion vacancies, in a cell of 32 formula units, stress-free", "what_changes": "the host", "about": "These values are gathered from the members' own records, and the series may have further members that aren't given here. A pair of members is compared in the methods that have both. The methods disagree on it if two put it in opposite orders, each by more than any stated margin, and it's otherwise too close to tell if one is within that margin. Signs are counted likewise. A percentage is null where the mean size is within the margin. Agreement between methods doesn't show that they're right.", "quantities": [{"quantity": "the polar phase's mean static permittivity", "methods_and_checks": ["DFT, for one domain at 0 K, from structures that the learned potential PET-MAD proposed. Each functional has its own relaxations. Against measurements, the static permittivity of stress-free cells in r²SCAN+rVV10 had errors of −31 to +145% (8 values) in HfO2 and its alloys and −11 to +27% (6 values) in ZrO2 and its alloys."], "members": [{"member": "Hf0.5Zr0.5O2", "note": "Its own record lists a doubt. The polar phase's ions don't respond linearly to fields of ±1 MV/cm in r²SCAN+rVV10, so its linear values may hold only for much smaller ones.", "r²SCAN+rVV10": 29.3, "r²SCAN": 29.6, "PBEsol": 27.8, "LDA": 31.4}, {"member": "HfO2", "note": "In every method the polar cell lies 41 to 43% of the way from the pure phase to the tetragonal phase, so its piezoelectric constants can be far from an undistorted one's. In r²SCAN and HSE06 the polar cell would deform if it were wholly free, so its permittivity is only that of a held cell.", "r²SCAN+rVV10": 28.2, "PBEsol": 29.4, "HSE06": 26.3}, {"member": "ZrO2", "note": "Its own record lists a doubt. Of two searches for the stress-free polar phase, before any neutral vacancy was added, the less distorted cell was kept, which lay 14% of the way to another phase or variant. The other, at 27%, was 7 meV per formula unit lower in r²SCAN+rVV10.", "r²SCAN+rVV10": 25.5, "r²SCAN": 26.5, "PBEsol": 26.6, "LDA": 25.2, "HSE06": 25.9}]}, {"quantity": "the polar phase's e33, in C/m²", "methods_and_checks": ["DFT, for one domain at 0 K, from structures that the learned potential PET-MAD proposed. Each functional has its own relaxations. Signs are for an axis along the polarisation, as counted from the fluorite structure. This quantity wasn't checked against measurements in HfO2 or ZrO2."], "members": [{"member": "Hf0.5Zr0.5O2", "note": "Its own record lists a doubt. The polar phase's ions don't respond linearly to fields of ±1 MV/cm in r²SCAN+rVV10, so its linear values may hold only for much smaller ones.", "r²SCAN": -1.89, "PBEsol": -1.97, "LDA": -3.12}, {"member": "HfO2", "note": "In every method the polar cell lies 41 to 43% of the way from the pure phase to the tetragonal phase, so its piezoelectric constants can be far from an undistorted one's. In r²SCAN and HSE06 the polar cell would deform if it were wholly free.", "PBEsol": -0.71}, {"member": "ZrO2", "note": "Its own record lists a doubt. Of two searches for the stress-free polar phase, before any neutral vacancy was added, the less distorted cell was kept, which lay 14% of the way to another phase or variant. The other, at 27%, was 7 meV per formula unit lower in r²SCAN+rVV10.", "r²SCAN": -1.9, "PBEsol": -1.96, "LDA": -2.28, "HSE06": -1.87}]}, {"quantity": "the polar phase's d33 with its plane clamped, in pm/V", "methods_and_checks": ["DFT, for one domain at 0 K, from structures that the learned potential PET-MAD proposed. Each functional has its own relaxations. Signs are for an axis along the polarisation, as counted from the fluorite structure. This quantity wasn't checked against measurements in HfO2 or ZrO2."], "members": [{"member": "Hf0.5Zr0.5O2", "note": "Its own record lists a doubt. The polar phase's softest strain has a modulus of 42 GPa in r²SCAN+rVV10, 44 GPa in r²SCAN, 46 GPa in PBEsol and 12 GPa in LDA, so the constants d that involve it are uncertain. The polar phase's ions don't respond linearly to fields of ±1 MV/cm in r²SCAN+rVV10, so its linear values may hold only for much smaller ones.", "r²SCAN": -5.56, "PBEsol": -6.32, "LDA": -15.26}, {"member": "HfO2", "note": "In every method the polar cell lies 41 to 43% of the way from the pure phase to the tetragonal phase, so its piezoelectric constants can be far from an undistorted one's. In r²SCAN and HSE06 the polar cell would deform if it were wholly free. The polar phase's softest strain has a modulus of 14 GPa in r²SCAN+rVV10 and 2 GPa in PBEsol, so the constants d that involve it are uncertain.", "PBEsol": -9.37}, {"member": "ZrO2", "note": "Its own record lists a doubt. Of two searches for the stress-free polar phase, before any neutral vacancy was added, the less distorted cell was kept, which lay 14% of the way to another phase or variant. The other, at 27%, was 7 meV per formula unit lower in r²SCAN+rVV10.", "r²SCAN": -5.71, "PBEsol": -6.2, "LDA": -7.19, "HSE06": -5.45}]}, {"quantity": "the tetragonal phase's mean static permittivity", "methods_and_checks": ["DFT, for one domain at 0 K, from structures that the learned potential PET-MAD proposed. Each functional has its own relaxations. Against measurements, the static permittivity of stress-free cells in r²SCAN+rVV10 had errors of −31 to +145% (8 values) in HfO2 and its alloys and −11 to +27% (6 values) in ZrO2 and its alloys."], "members": [{"member": "Hf0.5Zr0.5O2", "note": "In every method the tetragonal cell has distorted with the cell's own period, and only 38 to 43% of the Hf and Zr that could have eight bonds keep them. That can halve its permittivity.", "r²SCAN+rVV10": 26.9, "r²SCAN": 27.7, "PBEsol": 28.7, "LDA": 26.9, "HSE06": 26.9}, {"member": "HfO2", "note": "In every method the tetragonal cell has distorted with the cell's own period, and only 33 to 38% of the Hf and Zr that could have eight bonds keep them. That can halve its permittivity.", "r²SCAN+rVV10": 25.8, "LDA": 27.2, "HSE06": 25.4}, {"member": "ZrO2", "r²SCAN+rVV10": 32.7, "r²SCAN": 34.3, "PBEsol": 35.2, "LDA": 32.6, "HSE06": 33.5}]}, {"quantity": "the monoclinic phase's mean static permittivity", "methods_and_checks": ["DFT, for one domain at 0 K, from structures that the learned potential PET-MAD proposed. Each functional has its own relaxations. Against measurements, the static permittivity of stress-free cells in r²SCAN+rVV10 had errors of −31 to +145% (8 values) in HfO2 and its alloys and −11 to +27% (6 values) in ZrO2 and its alloys."], "members": [{"member": "Hf0.5Zr0.5O2", "note": "Its own record lists a doubt. Of two searches for the stress-free monoclinic phase, before any neutral vacancy was added, the less distorted cell was kept, which lay 11% of the way to another phase or variant. The other, at 28%, was 6 meV per formula unit lower in r²SCAN+rVV10.", "r²SCAN+rVV10": 18.4, "r²SCAN": 18.8, "PBEsol": 19.8, "LDA": 18.8, "HSE06": 18.2}, {"member": "HfO2", "r²SCAN+rVV10": 18.0, "r²SCAN": 18.4, "PBEsol": 18.4, "LDA": 17.5, "HSE06": 17.2}, {"member": "ZrO2", "r²SCAN+rVV10": 19.7, "r²SCAN": 19.8, "PBEsol": 20.5, "LDA": 19.2, "HSE06": 19.1}], "agreement": {"margin": 0.2, "all methods": {"on_each_member's_sign": {"agree": 3, "disagree": 0}, "on_each_pair's_order": {"agree": 3, "disagree": 0}}, "r²SCAN against r²SCAN+rVV10": {"on_each_member's_sign": {"agree": 3, "disagree": 0}, "on_each_pair's_order": {"agree": 3, "disagree": 0}, "mean_difference": 0.3, "mean_absolute_difference_as_percent_of_the_mean_size": 1.6, "mean_absolute_difference_in_changes_between_members_as_percent_of_their_mean_size": 17.6}, "PBEsol against r²SCAN+rVV10": {"on_each_member's_sign": {"agree": 3, "disagree": 0}, "on_each_pair's_order": {"agree": 3, "disagree": 0}, "mean_difference": 0.867, "mean_absolute_difference_as_percent_of_the_mean_size": 4.6, "mean_absolute_difference_in_changes_between_members_as_percent_of_their_mean_size": 58.8}, "LDA against r²SCAN+rVV10": {"on_each_member's_sign": {"agree": 3, "disagree": 0}, "on_each_pair's_order": {"agree": 3, "disagree": 0}, "mean_difference": -0.2, "mean_absolute_difference_as_percent_of_the_mean_size": 2.5, "mean_absolute_difference_in_changes_between_members_as_percent_of_their_mean_size": 52.9}, "HSE06 against r²SCAN+rVV10": {"on_each_member's_sign": {"agree": 3, "disagree": 0}, "on_each_pair's_order": {"agree": 3, "disagree": 0}, "mean_difference": -0.533, "mean_absolute_difference_as_percent_of_the_mean_size": 2.9, "mean_absolute_difference_in_changes_between_members_as_percent_of_their_mean_size": 35.3}}}]}